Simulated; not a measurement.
{"formula": "BaCaGa4O8", "space_group": "Imm2", "property": "vacancy", "of": {"defect": "Ba vacancy", "charge": 0}, "method": {"name": "r²SCAN supercell, relaxed in a fixed cell", "program": "dft", "known_error": "In 25 pure metals the vacancy's energy was 0.3 eV from the measured one on average and up to 1.1 eV off, and five vacancies other than O's in compounds with a gap were 0.2 to 1.1 eV too low; no alloy or metallic compound was checked, and of magnetic compounds only two oxides, whose O vacancies were 0.3 and 0.9 eV too high."}, "notes": ["It is in a supercell of 84 atoms that repeats every 10.3 Å.", "In the compound the chemical potential of Ba is at most its element's, and wherever it is lower, the vacancy costs less by as much.", "Only the neutral defect was calculated, though in a crystal with a gap a charged one may cost less.", "The remaining notes are on the crystal's structure and ground state.", "The gap in r²SCAN is typically 20 to 30% too narrow, by our tests."], "caution": "Some of these results are doubtful; see the notes after them.", "structure": {"cell": {"a": 8.235, "b": 9.185, "c": 5.159}, "sites": [["Ba", "2a", 0, 0, 0], ["Ca", "2b", 0, 0.5, 0.4207], ["Ga", "8e", 0.2084, 0.3325, 0.9495], ["O", "4c", 0.1925, 0, 0.5633], ["O", "4d", 0, 0.3262, 0.0786], ["O", "8e", 0.2047, 0.3345, 0.5918]], "relaxed_in": "r²SCAN", "starting_structure": "a measured one from the Crystallography Open Database"}, "values": {"formation_energy_with_its_atom_put_in_its_element_eV": 10.95, "the_same_with_no_atom_moved_eV": 11.68, "element_as": "bcc Ba (space group Im-3m)", "change_of_net_moment_muB": 2.0}, "ground_state": {"method": "r²SCAN", "program": "dft", "energy_above_hull_meV_per_atom": 0, "magnetic_order": "none"}, "notes_on_the_results": {"notes": ["Relaxing moves the nearest atoms: 8 O by 0.10 to 0.25 Å outwards.", "The crystal's gap in r²SCAN is 3.84 eV, and the vacancy leaves 2.0 empty states about 0.1 eV above the valence band.", "Many real oxides, nitrides and halides trap a hole on one or two anions beside a cation's vacancy, and a functional without exact exchange tends to spread it. So such a vacancy's empty levels may lie much deeper in the gap, and nothing here shows that it is a shallow acceptor.", "A learned potential (PET-OMat) gave DFT its first guess, and found no other low minimum by pushing the atoms around this vacancy. From the undistorted crystal, DFT reached the same energy. Four further starting structures for DFT had a new bond between two of the vacancy's anions. Those gave no clearly lower form. Also relaxed: the same site from a starting structure with bonded anions, 0.60 eV higher (its largest move is O's 1.34 Å and its shortest new contact is O–O at 1.53 Å); the same site from a starting structure with bonded anions, 1.41 eV higher (its largest move is O's 1.34 Å and its shortest new contact is O–O at 1.57 Å); the same site from a starting structure with bonded anions, 1.46 eV higher (its largest move is O's 0.94 Å and its shortest new contact is O–O at 1.52 Å)."]}, "run_times": {"this_property": ["The learned potential PET-OMat, relaxations of a supercell with a vacancy (83 atoms, 1 defect position): 60 s on 16 vCPUs (AMD EPYC).", "r²SCAN relaxation in a fixed cell, 10 runs (6 k-points): from 30 s (83 atoms, 5 steps) to 78 s (83 atoms, spin-polarised, 7 steps) on 16 vCPUs (AMD EPYC), summing to 9.5 min.", "r²SCAN single point, 20 runs (83 atoms, spin-polarised): from 32 s to 2.2 min (both of those: 6 k-points) on 16 vCPUs (AMD EPYC), summing to 18 min.", "r²SCAN single point, 2 runs (14 atoms): 11 s (36 k-points) and 19 s (96 k-points) on 4 vCPUs (AMD EPYC).", "Together these used 7.6 vCPU-hours.", "Its runs, timed or not, include those on the perfect crystal, but not any shared ones behind its element's energy."]}}